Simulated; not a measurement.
{"formula": "CaLa2IrO6", "space_group": "P2_1/c", "property": "orbital make-up of the electronic states", "method": {"name": "r²SCAN, with Löwdin's projections of the states", "program": "our DFT code", "known_error": "In our tests on 61 crystals, our DFT code and VASP agreed within 0.05 eV on a centre and 1 point on a share nine times in ten, but another choice of orbitals often changes a share by 10 to 60% of itself, and typically moves a centre by 0.1 eV, or by 0.3 for an early metal's d and 0.7 for a metal's p."}, "notes": ["Our DFT code projects the states on free atoms' orbitals, made orthogonal by Löwdin's method, and our own script averages over energy, so counts and shares are approximate.", "A shell's centre is the mean energy of the middle 80% of its filled states, over all its element's atoms, and its marks are the means around their 10% and 90% points. Its count includes its share of the bonds, so a formally empty shell has one too.", "What a shell has below the lowest energy that is counted, as in the 2s bands of N, O and F, is left out, so its count can be short.", "Energies are from the valence-band top, and states are counted down to −12 eV. A shell may have gaps between its marks, so its centre is a mean and needn't be a level. Weight in a distant band can pull a mark far out, and the centre too.", "The shares of the highest filled and the lowest empty state are means over any states that are degenerate with them. Those within 0.3 eV can differ, since a flatter band nearby can outweigh that state.", "The rest of the states lies in shells that aren't named, such as most elements' outer s, or in no orbital, as between the atoms. Most metals' empty p shells aren't projected on, so their neighbours' counts and shares take in part of that weight.", "The empty d shell of Ca is projected on for the shares, and not for the counts.", "The d shells of Ca and La are wide enough to take in part of the neighbours' states, so their weight in the filled states can be too high.", "The f shell of La is empty in the free atom, so its count is mixed in from other states, and its weight in the filled states depends much on the projection.", "These states are calculated without spin–orbit coupling, which would split Ir 5d, and could mix or swap the make-up of the band edges.", "The remaining notes are on the crystal's structure and ground state.", "The ground state's two gaps alone don't show whether spin–orbit coupling has inverted the bands.", "With spin–orbit coupling a gap in r²SCAN is usually too narrow, unless the bands are inverted, so it needn't be nearer the real one than the gap without.", "The magnetic orders were compared without spin–orbit coupling, which is strong on Ir, and can change which is lowest.", "r²SCAN can choose the wrong magnetic order, or give one to a crystal that really has none."], "caution": "The crystal's structure or ground state is in some doubt; see the notes after the results.", "structure": {"cell": {"a": 5.69, "b": 5.953, "c": 9.878, "beta": 124.78}, "sites": [["Ca", "2a", 0, 0, 0], ["La", "4e", 0.2688, 0.0598, 0.7485], ["Ir", "2d", 0.5, 0, 0.5], ["O", "4e", 0.1587, 0.0372, 0.2676], ["O", "4e", 0.2635, 0.6894, 0.0561], ["O", "4e", 0.3819, 0.2181, 0.0591]], "relaxed_in": "r²SCAN", "starting_structure": "a calculated one from the Alexandria database"}, "values": {"filled_shells": {"La 5d": {"electrons_per_atom": 1.2, "centre_eV": -4.05, "lower_mark_eV": -5.9, "upper_mark_eV": -1.8}, "La 4f": {"electrons_per_atom": 0.2, "centre_eV": -2.99, "lower_mark_eV": -5.2, "upper_mark_eV": -0.7}, "Ir 5d": {"electrons_per_atom": 6.6, "centre_eV": -3.47, "lower_mark_eV": -6.2, "upper_mark_eV": -0.2}, "O 2p": {"electrons_per_atom": 4.9, "centre_eV": -3.67, "lower_mark_eV": -5.9, "upper_mark_eV": -1.9}}, "shares_within_0.3_eV_of_the_valence_band_top_percent": {"Ir 5d": 56, "O 2p": 36, "La 5d": 3, "La 4f": 1, "Ca 3d": 1, "the rest": 2}, "shares_within_0.3_eV_of_the_conduction_band_bottom_percent": {"Ir 5d": 63, "O 2p": 28, "La 5d": 3, "La 4f": 1, "Ca 3d": 1, "the rest": 2}, "shares_of_the_highest_filled_state_percent": {"Ir 5d": 56, "O 2p": 37, "La 5d": 3, "La 4f": 1, "Ca 3d": 1, "the rest": 2}, "shares_of_the_lowest_empty_state_percent": {"Ir 5d": 66, "O 2p": 25, "La 5d": 5, "Ca 3d": 1, "La 4f": 1, "the rest": 2}, "other_spins_edge_below_the_valence_band_top_eV": 0.17, "other_spins_edge_above_the_conduction_band_bottom_eV": 2.46, "top_and_bottom_have_opposite_spins": false}, "ground_state": {"method": "r²SCAN", "program": "our DFT code", "energy_above_hull_meV_per_atom": 15, "magnetic_order": "ferromagnetic", "kind_of_order_is_decided_in_this_method": false}, "notes_on_the_results": {"notes": ["The remaining notes are on the crystal's structure and ground state.", "The magnetic order is undecided, since the lowest states are too close to rank with confidence.", "The gap depends on the order: in r²SCAN and on the same k-points, another state, with opposed spins and no net moment, has a gap that is 0.06 eV wider.", "Without a U, the gap in r²SCAN of a compound with moments on an open d shell can be several times too narrow."]}, "run_times": {"this_property": ["Our DFT code, r²SCAN single point with density of states, 2 runs (20 atoms, 100 k-points, 700-point k-mesh for the density of states, spin-polarised): 94 s each on 16 vCPUs (AMD EPYC).", "Of these, the runs added for the analysis of the shells (methods run: r²SCAN) used 25 vCPU-minutes.", "Of these, the runs added for the analysis of the band edges (methods run: r²SCAN) used 25 vCPU-minutes.", "A calculation may also rest on runs that weren't added for it."]}}